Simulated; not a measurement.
{"formula": "Ba2InGa4Sn3", "space_group": "P-4m2", "property": "plasma frequency and Fermi velocity", "method": {"name": "r²SCAN", "program": "The DFT code and BoltzTraP2 26.3.1", "known_error": "In our tests on 28 metals, its plasma frequencies missed the measured ones by 13% in the median and were mostly too high, most of all in the magnets Fe and FeSn, at 1.7 and 2.6 times the measured."}, "notes": ["BoltzTraP2 interpolated the bands from 195 irreducible k-points. The sums over the Fermi surface are at 300 K, without spin–orbit coupling. The plasma frequency is Drude's, unscreened. All electrons are taken to have one mean free path λ, which isn't calculated. Correlations that make electrons heavier are left out.", "The remaining notes are on the crystal's structure and ground state.", "r²SCAN puts grey tin, the reference for Sn, about 0.1 eV per atom too far below white tin, the metal (against the real difference in Mehl et al., arXiv:2010.07168). So a metal's formation energy can be about 0.1 eV too high for each Sn atom, as our fit to measured intermetallics also finds, with a wide scatter. That changes its energy above the hull only where elemental Sn is a competing phase."], "structure": {"cell": {"a": 5.047, "c": 10.648}, "sites": [["Ba", "2g", 0, 0.5, 0.2561], ["In", "1a", 0, 0, 0], ["Ga", "1c", 0.5, 0.5, 0.5], ["Ga", "1d", 0, 0, 0.5], ["Ga", "2g", 0, 0.5, 0.876], ["Sn", "1b", 0.5, 0.5, 0], ["Sn", "2g", 0, 0.5, 0.6203]], "relaxed_in": "r²SCAN", "starting_structure": "a calculated one from the Alexandria database"}, "values": {"plasma_frequency_eV": 4.68, "rms_fermi_velocity_1e5_m_per_s": 9.2, "resistivity_times_mean_free_path_1e-16_ohm_m2": 23.3, "lowest_plasma_frequency_eV": 1.04, "highest_plasma_frequency_eV": 5.68, "resistivity_times_mean_free_path_along_best_axis_1e-16_ohm_m2": 16.1, "resistivity_times_mean_free_path_along_worst_axis_1e-16_ohm_m2": 196}, "ground_state": {"method": "r²SCAN", "program": "dft", "energy_above_hull_meV_per_atom": 31, "magnetic_order": "none"}, "notes_on_the_results": {"notes": ["The plasma frequency is 5.68 eV in the ab plane and 1.04 along c, with a root mean square of 4.68. On their own k-mesh, these sums have 0.27 states per eV and atom at the Fermi level.", "The resistivity times λ is 16.1 × 10⁻¹⁶ Ω m² in the ab plane and 196 along c, with a harmonic mean of 23.3."]}, "run_times": {"this_property": ["r²SCAN single point with band energies (10 atoms, 192 k-points, bands at 40 k-points): 31 s on 4 vCPUs (AMD EPYC).", "r²SCAN single point with band energies, 4 runs (10 atoms, 192 k-points): from 16 s (bands at 90 k-points) to 27 s (bands at 320 k-points) on 16 vCPUs (AMD EPYC), summing to 86 s.", "BoltzTraP2, band interpolation and Boltzmann transport, 3 runs (10 atoms): from 5 s (5 bands, 40 irreducible k-points) to 7 s (8 bands, 195 irreducible k-points) on 4 vCPUs (AMD EPYC), summing to 19 s.", "Together these used 26 vCPU-minutes."]}}